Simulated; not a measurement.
{"formula": "Co2PuBr8", "space_group": "C2/m", "property": "band gap", "method": {"name": "HSE06, without phonons or spin–orbit coupling", "program": "our DFT code", "known_error": "We have no test on such magnets, and in our tests on four magnetic dioxides of actinides HSE06 missed the measured gap by 0.3 eV on average."}, "notes": ["Whether the gap is direct is judged in the zone of the magnetic cell, which is twice as large as the crystal's primitive cell and folds its bands.", "HSE06 can hold up moments and open a false gap in a compound that is really a metal, as many with one d electron or a mixed valence are.", "Spin–orbit coupling, which is left out, splits a partly filled f shell, and may change this gap markedly.", "The remaining notes are on the crystal's structure and ground state.", "A partly filled 5f shell has several states in r²SCAN, and a calculation can end in one that is up to 0.1 eV per atom above the lowest, with another gap and another ranking of the magnetic orders.", "r²SCAN puts the filled 5f levels of plutonium too high and the empty ones too low, so the real gap may be much wider than r²SCAN's, as it was by 1.5 to 2 eV in our tests of three dioxides.", "r²SCAN+U+rVV10 can choose the wrong magnetic order, or give one to a crystal that really has none."], "caution": "The crystal's structure or ground state is in some doubt; see the notes after the results.", "values": {"band_gap_eV": 1.13, "gap_type": "indirect", "least_direct_gap_eV": 1.17, "band_gap_with_spin_orbit_eV": null, "sizes_of_the_largest_moments_within_atomic_spheres_μB": {"Pu": 4.14, "Co": 2.58}}, "structure": {"cell": {"a": 13.652, "b": 7.788, "c": 6.445, "beta": 92.04}, "sites": [["Co", "4i", 0.1753, 0, 0.621], ["Pu", "2a", 0, 0, 0], ["Br", "4i", 0.1734, 0, 0.2411], ["Br", "4i", 0.339, 0, 0.7247], ["Br", "8j", 0.0826, 0.2465, 0.7505]], "relaxed_in": "r²SCAN+U+rVV10 (U = 2.3 eV on Co)", "starting_structure": "a calculated one from the Alexandria database"}, "ground_state": {"method": "r²SCAN+U+rVV10", "program": "our DFT code", "energy_above_hull_meV_per_atom": 103, "band_gap_eV": 0.38, "band_gap_with_spin_orbit_eV": 0.41, "magnetic_order": "antiferromagnetic"}, "repeats": [{"of": "a hybrid functional", "report": ["Where the record gives no value, any figure that this repeat has for it isn't a value either.", "VASP repeated HSE06 on the ground state's structure, at the same band edges, and found a gap of 1.18 eV. It ran on a coarse k-mesh. Its gap is corrected by the change in our DFT code's from that mesh to a finer one, which is −0.05 eV and is included in that figure.", "Moments in HSE06: Co 2.58 (2.56 before), Pu 4.11 (4.09 before) μB, with a net moment of 0.00 μB per formula unit."], "run_times": {"this_calculation": ["Our DFT code, HSE06 single point with band energies (22 atoms, 2 k-points, bands at 2 k-points, spin-polarised): 4.8 min on 16 vCPUs (Intel Xeon)."]}}], "notes_on_the_results": {"notes": ["HSE06 with spin–orbit coupling isn't set up here for magnets. The change that the coupling makes in r²SCAN+U+rVV10 would leave a gap of 1.16 eV, but what it does to this partly filled shell there needn't hold in HSE06.", "The remaining notes are on the crystal's structure and ground state.", "The crystal's relaxation moved far from the starting structure.", "The ground state's moments on plutonium are the spins alone, without the orbital moments that spin–orbit coupling brings. The real moments on plutonium, and their order, may be quite different, or they may vanish."]}, "run_times": {"this_property": ["Our DFT code, HSE06 single point with band energies, 2 runs (22 atoms, 18 k-points, bands at 6 k-points, spin-polarised): 13 to 16 min each on 32 vCPUs.", "Our DFT code, PBEsol+U single point, 2 runs (22 atoms, 4 k-points, spin-polarised): 31 to 53 s each on 4 vCPUs (Intel Xeon).", "Our DFT code, PBEsol+U search for the lowest filling of the orbitals (22 atoms, 4 k-points, spin-polarised, light settings): 4.6 min on 4 vCPUs (Intel Xeon).", "Together these used 16 vCPU-hours."]}}